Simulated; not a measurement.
{"formula": "HfB12", "space_group": "Fm-3m", "property": "pair of antisites", "of": {"defect": "B and Hf on each other's sites", "charge": 0}, "method": {"name": "r²SCAN supercell, relaxed in a fixed cell", "program": "dft", "known_error": "It wasn't checked against measurement; in our tests larger cells changed it by up to 0.52 eV, and may change it by more where the two atoms aren't neighbours or leave their sites."}, "notes": ["The values leave out spin–orbit coupling."], "values": {"energy_to_exchange_two_nearby_atoms_eV": null}, "structure": {"cell": {"a": 7.373}, "sites": [["Hf", "4a", 0, 0, 0], ["B", "48i", 0.5, 0.1698, 0.1698]], "relaxed_in": "r²SCAN", "starting_structure": "a calculated one from the Materials Project"}, "ground_state": {"method": "r²SCAN", "program": "dft", "energy_above_hull_meV_per_atom": 52, "magnetic_order": "none"}, "notes_on_the_results": {"notes": ["Its energy isn't settled. One Hf lies 5.0 Å away, about as far as the supercell reaches, yet its bond to one B, which is 4.6 Å from the defect, goes from 2.98 to 3.29 Å. So the distortion may be that of the defect and its copies together, and a lone one's may differ. It seems to shift the Fermi level of so small a supercell, which can make its energy far too high. In a supercell of 104 atoms that repeats every 10.4 Å, the calculation gave 5.65 eV for the exchange of B–Hf (4.09 Å). Relaxed again without the swap, the supercell stays 0.13 eV above the undistorted crystal, so the swap is set against the undistorted one, with only 0.05 eV taken off for that. A lone swap's energy in this crystal may be very different, so nothing here counts as a value. A learned potential (PET-OMat) gave DFT its first guess. B–Hf (2.74 Å) doesn't count, since on relaxing one of the two atoms goes back to its own site."]}, "run_times": {"this_property": ["The learned potential PET-OMat, relaxations of a supercell with an antisite pair, 2 runs (104 atoms, 1 defect position): 38 to 93 s each on 16 vCPUs (Intel Xeon).", "r²SCAN relaxation in a fixed cell, 4 runs (104 atoms, 3×3×3 k-mesh): from 86 s (7 steps) to 2.4 min (9 steps) on 16 vCPUs (AMD EPYC), summing to 7.8 min.", "r²SCAN single point, 2 runs (13 atoms): 5 s (6×6×6 k-mesh) and 10 s (12×12×12 k-mesh) on 4 vCPUs (AMD EPYC).", "r²SCAN single point, 2 runs (104 atoms, 6×6×6 k-mesh): 6.1 to 6.4 min each on 16 vCPUs (AMD EPYC).", "Together these used 6.0 vCPU-hours.", "Its runs, timed or not, include those on the perfect crystal."]}}